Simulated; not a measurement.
{"formula": "Hg4CdAs2I4", "space_group": "P2_1", "property": "effective masses", "method": {"name": "r²SCAN+rVV10 without spin–orbit coupling or phonons, as the bare bands' conductivity masses, averaged over each edge's carriers at 300 K", "program": "The DFT code and BoltzTraP2 26.3.1", "known_error": "In our tests against HSE06 with spin–orbit coupling, r²SCAN's mean masses were 8% off for the electrons of 12 semiconductors and 13% off for the holes of nine, which were mostly too light."}, "notes": ["A carrier's mass is the harmonic mean over directions.", "The distance to the next band is the least at one k-point, among the states within 0.1 eV of the edge.", "Spin–orbit coupling on its heavy atoms can change the masses markedly.", "The remaining notes are on the crystal's structure and ground state.", "With spin–orbit coupling a gap in r²SCAN+rVV10 is usually too narrow, so it needn't be nearer the real one than the gap without."], "caution": "The crystal's structure or ground state is in some doubt; see the notes after the results.", "structure": {"cell": {"a": 7.933, "b": 12.98, "c": 8.115, "beta": 115.77}, "sites": [["Hg", "2a", 0.016, 0, 0.4411], ["Hg", "2a", 0.0357, 0.9616, 0.947], ["Hg", "2a", 0.1764, 0.2341, 0.8294], ["Hg", "2a", 0.4667, 0.4938, 0.0744], ["Cd", "2a", 0.4942, 0.7773, 0.4995], ["As", "2a", 0.1479, 0.4234, 0.8739], ["As", "2a", 0.1953, 0.0452, 0.7739], ["I", "2a", 0.1857, 0.1808, 0.2413], ["I", "2a", 0.1994, 0.7552, 0.5947], ["I", "2a", 0.3651, 0.752, 0.1238], ["I", "2a", 0.3795, 0.4846, 0.4457]], "relaxed_in": "r²SCAN+rVV10", "starting_structure": "a calculated one from the Materials Project"}, "values": {"electron_mass_mₑ": 0.14, "electron_masses_by_direction_mₑ": {"at 12° from the normal to the bc plane": 0.15, "across that direction": 0.13}, "electron_density_of_states_mass_mₑ": 0.13, "effective_density_of_conduction_states_at_300_K_per_cm3": 1.2e+18, "conduction_bottom_at": "Γ", "distance_to_the_next_conduction_band_eV": 1.42, "hole_mass_mₑ": 2.5, "hole_masses_by_direction_mₑ": {"at 8° from [101]": 1.7, "at 6° from [10−1]": 2.7, "along b": 4.7}, "hole_density_of_states_mass_mₑ": 2.6, "effective_density_of_valence_states_at_300_K_per_cm3": 1.1e+20, "valence_top_at": "Γ", "distance_to_the_next_valence_band_eV": 0.0}, "ground_state": {"method": "r²SCAN+rVV10", "program": "dft", "energy_above_hull_meV_per_atom": 0, "magnetic_order": "none"}, "notes_on_the_results": {"notes": ["The remaining notes are on the crystal's structure and ground state.", "The ground state's band edges weren't searched for again with spin–orbit coupling, so its gap with that may be too wide.", "At its size, the gap in r²SCAN+rVV10 is typically 20 to 40% too narrow, by our tests, and can be under half the real one."]}, "run_times": {"this_property": ["r²SCAN+rVV10 single point with band energies, 6 runs (22 atoms, 20 k-points): from 29 s (bands at 32 k-points) to 4.2 min (bands at 320 k-points) on 16 vCPUs (AMD EPYC), summing to 17 min.", "BoltzTraP2, band interpolation and Boltzmann transport (22 atoms, 9 bands, 596 irreducible k-points): 12 s on 4 vCPUs (Intel Xeon).", "Together these used 4.5 vCPU-hours."]}}